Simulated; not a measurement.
{"series": "Wet etching of Si(OSiH₃)(OH)₂–OSiH₃, with 3 further water molecules", "what_changes": "the etchant", "about": "These values are gathered from the members' own records, and the series may have further members that aren't given here. A pair of members is compared in the methods that have both. The methods disagree on it if two put it in opposite orders, each by more than any stated margin, and it's otherwise too close to tell if one is within that margin. Signs are counted likewise. A percentage is null where the mean size is within the margin. Agreement between methods doesn't show that they're right.", "quantities": [{"quantity": "the free-energy barrier at 25 °C, in kJ/mol, as the largest rise from the separate reactants, their complex or an intermediate", "methods_and_checks": ["Each cluster is a free molecule, whose name gives the bond that breaks after a dash, or as atoms 1 and 2 of its SMILES, and one step's rate isn't a film's etch rate. The functionals' values are def2-TZVPD single points by PySCF 2.15.1, in SMD water unless another continuum is named, on B3LYP-D4's structures, which a learned potential proposed, and with B3LYP-D4's vibrations. Any CCSD(T) is Psi4 1.11's DLPNO, with MP2's correction to the basis limit and ωB97M-V's solvation. The separate reactants are the cluster alone, and the etchant with its waters, each at 1 mol/L but for water, which is pure. Every method's barrier is along the path whose top is the lowest found by ωB97M-V, though it may start from a minimum beside that path, and every method's highest free energy is on that same path, which needn't be the lowest by the other methods. These calculations missed their check against measurements. ωB97M-V's barriers are 13 kJ/mol (17%) off on average for molecules in water, and order 49 of 53 clearly different pairs rightly, but its differences are about as far off as the measured ones are large. Against films' etch rates it's 27 kJ/mol (30%) off for Si, Ge and their compounds, and 44 (54%) too low for metals' oxides. It orders only 24 of 35 clear pairs of films rightly, and wrongly makes nitride faster than silica in dilute HF, and Ge slower than Si in H₂O₂.", {"for": ["OH⁻", "H₃O⁺ (hydrolysis)", "water, helped by HF", "water, helped by F⁻", "water, helped by H₃PO₄", "water, helped by H₂PO₄⁻", "water, helped by H₂SO₄", "water, helped by NH₃", "water, helped by NH₄⁺", "water, helped by ethylenediamine", "OH⁻ with N(CH₃)₄⁺", "water, helped by acetic acid"], "about": "Water's own path also runs in such a bath, so a barrier above water's doesn't mean that this etchant slows the step."}, {"for": ["H₃O⁺ (hydrolysis)"], "about": "H₃O⁺ has to stay beside the bond, and one of its own few waters attacks, so its barrier is probably higher than in a bath. "}, {"for": ["two HF", "HF with H₃O⁺", "F⁻ with NH₄⁺", "HF with HCl", "HF with acetic acid", "HF with H₃PO₄", "H₃PO₄ with H₃O⁺", "H₂SO₄", "water, helped by H₂SO₄", "HCl", "OH⁻ with N(CH₃)₄⁺"], "about": "The etchant's parts start together, and the cost of bringing them together from a dilute bath is left out."}], "members": [{"member": "water", "note": "Associative.", "ωB97M-V": 90.3, "PBE0-D3(BJ)": 86.1, "r²SCAN-D4": 77.9, "LC-ωPBE-D3(BJ)": 89.9, "CCSD(T)": 99.4, "ωB97M-V in C-PCM": 96.2}, {"member": "OH⁻", "note": "Associative.", "ωB97M-V": 53.6, "PBE0-D3(BJ)": 62.0, "r²SCAN-D4": 54.5, "LC-ωPBE-D3(BJ)": 58.4, "CCSD(T)": 58.4, "ωB97M-V in C-PCM": 51.9}, {"member": "H₃O⁺ (hydrolysis)", "note": "Associative.", "PBE0-D3(BJ)": 87.3, "r²SCAN-D4": 82.5, "LC-ωPBE-D3(BJ)": 86.7, "CCSD(T)": 93.7, "ωB97M-V in C-PCM": 90.9}, {"member": "HF", "note": "Associative.", "ωB97M-V": 55.1, "PBE0-D3(BJ)": 57.4, "r²SCAN-D4": 48.2, "LC-ωPBE-D3(BJ)": 57.2, "CCSD(T)": 67.6, "ωB97M-V in C-PCM": 63.7}, {"member": "F⁻", "note": "Associative.", "ωB97M-V": 66.3, "PBE0-D3(BJ)": 67.0, "r²SCAN-D4": 54.9, "LC-ωPBE-D3(BJ)": 78.0, "CCSD(T)": 72.0, "ωB97M-V in C-PCM": 56.3}, {"member": "HF₂⁻", "note": "Associative. Its record lists a doubt.", "ωB97M-V": 56.4, "PBE0-D3(BJ)": 58.3, "r²SCAN-D4": 43.6, "LC-ωPBE-D3(BJ)": 64.7, "CCSD(T)": 71.1, "ωB97M-V in C-PCM": 55.1}, {"member": "two HF", "note": "Associative. Its zero leaves out the coming together of HF and HF from a dilute bath, whose free energy is +4 kJ/mol by ωB97M-V at 1 mol/L, from three waters round each.", "ωB97M-V": 60.6, "PBE0-D3(BJ)": 65.6, "r²SCAN-D4": 55.5, "LC-ωPBE-D3(BJ)": 66.6, "ωB97M-V in C-PCM": 70.2}, {"member": "H₂F₃⁻", "note": "Associative.", "ωB97M-V": 48.3, "PBE0-D3(BJ)": 57.6, "r²SCAN-D4": 41.5, "LC-ωPBE-D3(BJ)": 61.2, "ωB97M-V in C-PCM": 57.5}, {"member": "HF with H₃O⁺", "note": "Associative. Its zero leaves out the coming together of HF and H₃O⁺ from a dilute bath, whose free energy is +21 kJ/mol by ωB97M-V at 1 mol/L, from three waters round each.", "ωB97M-V": 67.7, "PBE0-D3(BJ)": 72.6, "r²SCAN-D4": 63.9, "LC-ωPBE-D3(BJ)": 72.7, "CCSD(T)": 78.1, "ωB97M-V in C-PCM": 78.0}, {"member": "F⁻ with NH₄⁺", "note": "Associative. Its zero leaves out the coming together of F⁻ and NH₄⁺ from a dilute bath, whose free energy is −6 kJ/mol by ωB97M-V at 1 mol/L, from three waters round each.", "ωB97M-V": 76.4, "PBE0-D3(BJ)": 74.4, "r²SCAN-D4": 67.9, "LC-ωPBE-D3(BJ)": 84.6, "ωB97M-V in C-PCM": 69.9}, {"member": "HF with HCl", "note": "Associative. Its zero leaves out the coming together of Cl⁻, H₃O⁺ and HF from a dilute bath, whose free energy is +45 kJ/mol by ωB97M-V at 1 mol/L, from three waters round each.", "ωB97M-V": 58.9, "PBE0-D3(BJ)": 65.2, "r²SCAN-D4": 57.3, "LC-ωPBE-D3(BJ)": 64.2, "ωB97M-V in C-PCM": 62.7}, {"member": "HF with acetic acid", "note": "Associative. Its zero leaves out the coming together of C₂H₄O₂ and HF from a dilute bath, whose free energy is +5 kJ/mol by ωB97M-V at 1 mol/L, from three waters round each.", "ωB97M-V": 54.3, "PBE0-D3(BJ)": 56.5, "r²SCAN-D4": 45.8, "LC-ωPBE-D3(BJ)": 58.1, "ωB97M-V in C-PCM": 64.1}, {"member": "HF with H₃PO₄", "note": "Associative. Its zero leaves out the coming together of HF and H₃PO₄ from a dilute bath, whose free energy is +3 kJ/mol by ωB97M-V at 1 mol/L, from three waters round each.", "ωB97M-V": 60.5, "PBE0-D3(BJ)": 64.3, "r²SCAN-D4": 53.4, "LC-ωPBE-D3(BJ)": 63.0, "ωB97M-V in C-PCM": 67.4}, {"member": "water, helped by HF", "note": "Associative.", "ωB97M-V": 89.9, "PBE0-D3(BJ)": 88.7, "r²SCAN-D4": 83.1, "LC-ωPBE-D3(BJ)": 89.0, "ωB97M-V in C-PCM": 98.1}, {"member": "water, helped by F⁻", "note": "Associative.", "ωB97M-V": 86.1, "PBE0-D3(BJ)": 89.7, "r²SCAN-D4": 78.7, "LC-ωPBE-D3(BJ)": 95.3, "ωB97M-V in C-PCM": 81.1}, {"member": "H₃PO₄", "note": "Associative.", "ωB97M-V": 69.4, "PBE0-D3(BJ)": 63.9, "r²SCAN-D4": 61.3, "LC-ωPBE-D3(BJ)": 64.3, "ωB97M-V in C-PCM": 69.9}, {"member": "H₂PO₄⁻", "note": "Associative.", "ωB97M-V": 56.0, "PBE0-D3(BJ)": 53.9, "r²SCAN-D4": 46.3, "LC-ωPBE-D3(BJ)": 53.9, "ωB97M-V in C-PCM": 50.4}, {"member": "H₃PO₄ with H₃O⁺", "note": "Associative. Its zero leaves out the coming together of H₃PO₄ and H₃O⁺ from a dilute bath, whose free energy is +10 kJ/mol by ωB97M-V at 1 mol/L, from three waters round each.", "ωB97M-V": 79.0, "PBE0-D3(BJ)": 75.9, "r²SCAN-D4": 77.4, "LC-ωPBE-D3(BJ)": 81.2, "ωB97M-V in C-PCM": 90.9}, {"member": "water, helped by H₃PO₄", "note": "Associative.", "ωB97M-V": 87.7, "PBE0-D3(BJ)": 80.7, "r²SCAN-D4": 72.6, "LC-ωPBE-D3(BJ)": 83.3, "ωB97M-V in C-PCM": 90.9}, {"member": "water, helped by H₂PO₄⁻", "note": "Associative.", "ωB97M-V": 61.5, "PBE0-D3(BJ)": 60.1, "r²SCAN-D4": 56.3, "LC-ωPBE-D3(BJ)": 60.2, "ωB97M-V in C-PCM": 58.8}, {"member": "H₂SO₄", "note": "Associative. Its zero leaves out the coming together of HSO₄⁻ and H₃O⁺ from a dilute bath, whose free energy is +21 kJ/mol by ωB97M-V at 1 mol/L, from three waters round each.", "ωB97M-V": 70.3, "PBE0-D3(BJ)": 72.8, "r²SCAN-D4": 70.3, "LC-ωPBE-D3(BJ)": 72.1, "ωB97M-V in C-PCM": 73.9}, {"member": "water, helped by H₂SO₄", "note": "Associative. Its zero leaves out the coming together of HSO₄⁻ and H₃O⁺ from a dilute bath, whose free energy is +13 kJ/mol by ωB97M-V at 1 mol/L, from three waters round each.", "ωB97M-V": 72.8, "PBE0-D3(BJ)": 73.8, "r²SCAN-D4": 70.3, "LC-ωPBE-D3(BJ)": 72.4, "ωB97M-V in C-PCM": 72.2}, {"member": "HCl", "note": "Associative. Its zero leaves out the coming together of Cl⁻ and H₃O⁺ from a dilute bath, whose free energy is +22 kJ/mol by ωB97M-V at 1 mol/L, from three waters round each.", "ωB97M-V": 85.6, "PBE0-D3(BJ)": 93.3, "r²SCAN-D4": 94.5, "LC-ωPBE-D3(BJ)": 89.2, "ωB97M-V in C-PCM": 84.1}, {"member": "NH₃", "note": "Associative.", "ωB97M-V": 121.9, "PBE0-D3(BJ)": 120.3, "r²SCAN-D4": 107.9, "LC-ωPBE-D3(BJ)": 116.9, "ωB97M-V in C-PCM": 130.6}, {"member": "water, helped by NH₃", "note": "Associative.", "ωB97M-V": 67.5, "PBE0-D3(BJ)": 64.7, "r²SCAN-D4": 58.0, "LC-ωPBE-D3(BJ)": 69.1, "ωB97M-V in C-PCM": 70.3}, {"member": "water, helped by NH₄⁺", "note": "Associative.", "ωB97M-V": 101.2, "PBE0-D3(BJ)": 94.5, "r²SCAN-D4": 82.2, "LC-ωPBE-D3(BJ)": 100.8, "ωB97M-V in C-PCM": 112.1}, {"member": "water, helped by ethylenediamine", "note": "Associative.", "ωB97M-V": 52.9, "PBE0-D3(BJ)": 61.4, "r²SCAN-D4": 56.0, "LC-ωPBE-D3(BJ)": 58.2, "ωB97M-V in C-PCM": 54.0}, {"member": "OH⁻ with N(CH₃)₄⁺", "note": "Associative. Its zero leaves out the coming together of C₄H₁₂N⁺ and OH⁻ from a dilute bath, whose free energy is +6 kJ/mol by ωB97M-V at 1 mol/L, from three waters round each.", "ωB97M-V": 57.5, "PBE0-D3(BJ)": 63.3, "r²SCAN-D4": 57.8, "LC-ωPBE-D3(BJ)": 62.4, "ωB97M-V in C-PCM": 56.6}, {"member": "NH₂O⁻", "note": "Associative.", "ωB97M-V": 58.1, "PBE0-D3(BJ)": 66.2, "r²SCAN-D4": 62.1, "LC-ωPBE-D3(BJ)": 64.8, "ωB97M-V in C-PCM": 59.4}, {"member": "NH₂OH, by its O", "note": "Associative.", "ωB97M-V": 92.6, "PBE0-D3(BJ)": 88.1, "r²SCAN-D4": 81.6, "LC-ωPBE-D3(BJ)": 90.4, "ωB97M-V in C-PCM": 97.7}, {"member": "HO₂⁻, keeping its O–O bond", "note": "Associative.", "ωB97M-V": 66.0, "PBE0-D3(BJ)": 75.0, "r²SCAN-D4": 66.8, "LC-ωPBE-D3(BJ)": 72.8, "ωB97M-V in C-PCM": 60.1}, {"member": "H₂O₂, keeping its O–O bond", "note": "Associative.", "ωB97M-V": 82.2, "PBE0-D3(BJ)": 86.3, "r²SCAN-D4": 77.5, "LC-ωPBE-D3(BJ)": 87.7, "CCSD(T)": 92.3, "ωB97M-V in C-PCM": 84.8}, {"member": "acetic acid", "note": "Associative.", "ωB97M-V": 77.6, "PBE0-D3(BJ)": 81.5, "r²SCAN-D4": 76.5, "LC-ωPBE-D3(BJ)": 82.8, "ωB97M-V in C-PCM": 86.9}, {"member": "water, helped by acetic acid", "note": "Associative.", "ωB97M-V": 86.0, "PBE0-D3(BJ)": 81.7, "r²SCAN-D4": 76.6, "LC-ωPBE-D3(BJ)": 85.6, "ωB97M-V in C-PCM": 92.6}]}, {"quantity": "the path's highest free energy above the separate reactants at 25 °C, in kJ/mol", "methods_and_checks": ["Each cluster is a free molecule, whose name gives the bond that breaks after a dash, or as atoms 1 and 2 of its SMILES, and one step's rate isn't a film's etch rate. The functionals' values are def2-TZVPD single points by PySCF 2.15.1, in SMD water unless another continuum is named, on B3LYP-D4's structures, which a learned potential proposed, and with B3LYP-D4's vibrations. Any CCSD(T) is Psi4 1.11's DLPNO, with MP2's correction to the basis limit and ωB97M-V's solvation. The separate reactants are the cluster alone, and the etchant with its waters, each at 1 mol/L but for water, which is pure. Every method's barrier is along the path whose top is the lowest found by ωB97M-V, though it may start from a minimum beside that path, and every method's highest free energy is on that same path, which needn't be the lowest by the other methods. These calculations missed their check against measurements. ωB97M-V's barriers are 13 kJ/mol (17%) off on average for molecules in water, and order 49 of 53 clearly different pairs rightly, but its differences are about as far off as the measured ones are large. Against films' etch rates it's 27 kJ/mol (30%) off for Si, Ge and their compounds, and 44 (54%) too low for metals' oxides. It orders only 24 of 35 clear pairs of films rightly, and wrongly makes nitride faster than silica in dilute HF, and Ge slower than Si in H₂O₂.", {"for": ["OH⁻", "H₃O⁺ (hydrolysis)", "water, helped by HF", "water, helped by F⁻", "water, helped by H₃PO₄", "water, helped by H₂PO₄⁻", "water, helped by H₂SO₄", "water, helped by NH₃", "water, helped by NH₄⁺", "water, helped by ethylenediamine", "OH⁻ with N(CH₃)₄⁺", "water, helped by acetic acid"], "about": "Water's own path also runs in such a bath, so a barrier above water's doesn't mean that this etchant slows the step."}, {"for": ["H₃O⁺ (hydrolysis)"], "about": "H₃O⁺ has to stay beside the bond, and one of its own few waters attacks, so its barrier is probably higher than in a bath. "}, {"for": ["two HF", "HF with H₃O⁺", "F⁻ with NH₄⁺", "HF with HCl", "HF with acetic acid", "HF with H₃PO₄", "H₃PO₄ with H₃O⁺", "H₂SO₄", "water, helped by H₂SO₄", "HCl", "OH⁻ with N(CH₃)₄⁺"], "about": "The etchant's parts start together, and the cost of bringing them together from a dilute bath is left out."}], "members": [{"member": "water", "ωB97M-V": 90.3, "PBE0-D3(BJ)": 86.1, "r²SCAN-D4": 77.9, "LC-ωPBE-D3(BJ)": 89.9, "CCSD(T)": 99.4, "ωB97M-V in C-PCM": 96.2}, {"member": "OH⁻", "ωB97M-V": 38.5, "PBE0-D3(BJ)": 44.6, "r²SCAN-D4": 33.3, "LC-ωPBE-D3(BJ)": 48.9, "CCSD(T)": 46.1, "ωB97M-V in C-PCM": 34.5}, {"member": "H₃O⁺ (hydrolysis)", "PBE0-D3(BJ)": 87.3, "r²SCAN-D4": 82.5, "LC-ωPBE-D3(BJ)": 86.7, "CCSD(T)": 93.7, "ωB97M-V in C-PCM": 90.9}, {"member": "HF", "ωB97M-V": 55.1, "PBE0-D3(BJ)": 57.4, "r²SCAN-D4": 48.2, "LC-ωPBE-D3(BJ)": 57.2, "CCSD(T)": 67.6, "ωB97M-V in C-PCM": 63.7}, {"member": "F⁻", "ωB97M-V": 66.3, "PBE0-D3(BJ)": 67.0, "r²SCAN-D4": 54.9, "LC-ωPBE-D3(BJ)": 78.0, "CCSD(T)": 72.0, "ωB97M-V in C-PCM": 56.3}, {"member": "HF₂⁻", "ωB97M-V": 56.4, "PBE0-D3(BJ)": 58.3, "r²SCAN-D4": 43.6, "LC-ωPBE-D3(BJ)": 64.7, "CCSD(T)": 71.1, "ωB97M-V in C-PCM": 55.1}, {"member": "two HF", "ωB97M-V": 60.6, "PBE0-D3(BJ)": 65.6, "r²SCAN-D4": 55.5, "LC-ωPBE-D3(BJ)": 66.6, "ωB97M-V in C-PCM": 70.2}, {"member": "H₂F₃⁻", "ωB97M-V": 48.3, "PBE0-D3(BJ)": 57.6, "r²SCAN-D4": 41.5, "LC-ωPBE-D3(BJ)": 61.2, "ωB97M-V in C-PCM": 57.5}, {"member": "HF with H₃O⁺", "ωB97M-V": 67.7, "PBE0-D3(BJ)": 72.6, "r²SCAN-D4": 63.9, "LC-ωPBE-D3(BJ)": 72.7, "CCSD(T)": 78.1, "ωB97M-V in C-PCM": 78.0}, {"member": "F⁻ with NH₄⁺", "ωB97M-V": 76.4, "PBE0-D3(BJ)": 74.4, "r²SCAN-D4": 67.9, "LC-ωPBE-D3(BJ)": 84.6, "ωB97M-V in C-PCM": 69.9}, {"member": "HF with HCl", "ωB97M-V": 58.9, "PBE0-D3(BJ)": 65.2, "r²SCAN-D4": 57.3, "LC-ωPBE-D3(BJ)": 64.2, "ωB97M-V in C-PCM": 62.7}, {"member": "HF with acetic acid", "ωB97M-V": 54.3, "PBE0-D3(BJ)": 56.5, "r²SCAN-D4": 45.8, "LC-ωPBE-D3(BJ)": 58.1, "ωB97M-V in C-PCM": 64.1}, {"member": "HF with H₃PO₄", "ωB97M-V": 60.5, "PBE0-D3(BJ)": 64.3, "r²SCAN-D4": 53.4, "LC-ωPBE-D3(BJ)": 63.0, "ωB97M-V in C-PCM": 67.4}, {"member": "water, helped by HF", "ωB97M-V": 89.9, "PBE0-D3(BJ)": 88.7, "r²SCAN-D4": 83.1, "LC-ωPBE-D3(BJ)": 89.0, "ωB97M-V in C-PCM": 98.1}, {"member": "water, helped by F⁻", "ωB97M-V": 86.1, "PBE0-D3(BJ)": 89.7, "r²SCAN-D4": 78.7, "LC-ωPBE-D3(BJ)": 95.3, "ωB97M-V in C-PCM": 81.1}, {"member": "H₃PO₄", "ωB97M-V": 69.4, "PBE0-D3(BJ)": 63.9, "r²SCAN-D4": 61.3, "LC-ωPBE-D3(BJ)": 64.3, "ωB97M-V in C-PCM": 69.9}, {"member": "H₂PO₄⁻", "ωB97M-V": 56.0, "PBE0-D3(BJ)": 53.9, "r²SCAN-D4": 46.3, "LC-ωPBE-D3(BJ)": 53.9, "ωB97M-V in C-PCM": 50.4}, {"member": "H₃PO₄ with H₃O⁺", "ωB97M-V": 79.0, "PBE0-D3(BJ)": 75.9, "r²SCAN-D4": 77.4, "LC-ωPBE-D3(BJ)": 81.2, "ωB97M-V in C-PCM": 90.9}, {"member": "water, helped by H₃PO₄", "ωB97M-V": 87.7, "PBE0-D3(BJ)": 80.7, "r²SCAN-D4": 72.6, "LC-ωPBE-D3(BJ)": 83.3, "ωB97M-V in C-PCM": 90.9}, {"member": "water, helped by H₂PO₄⁻", "ωB97M-V": 61.5, "PBE0-D3(BJ)": 60.1, "r²SCAN-D4": 56.3, "LC-ωPBE-D3(BJ)": 60.2, "ωB97M-V in C-PCM": 58.8}, {"member": "H₂SO₄", "ωB97M-V": 70.3, "PBE0-D3(BJ)": 72.8, "r²SCAN-D4": 70.3, "LC-ωPBE-D3(BJ)": 72.1, "ωB97M-V in C-PCM": 73.9}, {"member": "water, helped by H₂SO₄", "ωB97M-V": 72.8, "PBE0-D3(BJ)": 73.8, "r²SCAN-D4": 70.3, "LC-ωPBE-D3(BJ)": 72.4, "ωB97M-V in C-PCM": 72.2}, {"member": "HCl", "ωB97M-V": 85.6, "PBE0-D3(BJ)": 93.3, "r²SCAN-D4": 94.5, "LC-ωPBE-D3(BJ)": 89.2, "ωB97M-V in C-PCM": 84.1}, {"member": "NH₃", "ωB97M-V": 121.9, "PBE0-D3(BJ)": 120.3, "r²SCAN-D4": 107.9, "LC-ωPBE-D3(BJ)": 116.9, "ωB97M-V in C-PCM": 130.6}, {"member": "water, helped by NH₃", "ωB97M-V": 67.5, "PBE0-D3(BJ)": 64.7, "r²SCAN-D4": 57.4, "LC-ωPBE-D3(BJ)": 69.1, "ωB97M-V in C-PCM": 70.3}, {"member": "water, helped by NH₄⁺", "ωB97M-V": 101.2, "PBE0-D3(BJ)": 94.5, "r²SCAN-D4": 82.2, "LC-ωPBE-D3(BJ)": 100.8, "ωB97M-V in C-PCM": 112.1}, {"member": "water, helped by ethylenediamine", "ωB97M-V": 52.1, "PBE0-D3(BJ)": 52.2, "r²SCAN-D4": 43.3, "LC-ωPBE-D3(BJ)": 52.7, "ωB97M-V in C-PCM": 54.0}, {"member": "OH⁻ with N(CH₃)₄⁺", "ωB97M-V": 30.3, "PBE0-D3(BJ)": 35.6, "r²SCAN-D4": 28.0, "LC-ωPBE-D3(BJ)": 37.5, "ωB97M-V in C-PCM": 22.8}, {"member": "NH₂O⁻", "ωB97M-V": 36.8, "PBE0-D3(BJ)": 42.4, "r²SCAN-D4": 36.6, "LC-ωPBE-D3(BJ)": 46.0, "ωB97M-V in C-PCM": 33.3}, {"member": "NH₂OH, by its O", "ωB97M-V": 92.6, "PBE0-D3(BJ)": 88.1, "r²SCAN-D4": 81.6, "LC-ωPBE-D3(BJ)": 90.4, "ωB97M-V in C-PCM": 97.7}, {"member": "HO₂⁻, keeping its O–O bond", "ωB97M-V": 62.7, "PBE0-D3(BJ)": 66.8, "r²SCAN-D4": 56.0, "LC-ωPBE-D3(BJ)": 71.9, "ωB97M-V in C-PCM": 51.9}, {"member": "H₂O₂, keeping its O–O bond", "ωB97M-V": 82.2, "PBE0-D3(BJ)": 86.3, "r²SCAN-D4": 77.5, "LC-ωPBE-D3(BJ)": 87.7, "CCSD(T)": 92.3, "ωB97M-V in C-PCM": 84.8}, {"member": "acetic acid", "ωB97M-V": 77.6, "PBE0-D3(BJ)": 81.5, "r²SCAN-D4": 76.5, "LC-ωPBE-D3(BJ)": 82.8, "ωB97M-V in C-PCM": 86.9}, {"member": "water, helped by acetic acid", "ωB97M-V": 86.0, "PBE0-D3(BJ)": 81.7, "r²SCAN-D4": 76.6, "LC-ωPBE-D3(BJ)": 85.6, "ωB97M-V in C-PCM": 92.6}]}, {"quantity": "the free energy of the whole reaction with the neutral reagent, between separate molecules with no explicit water at 25 °C, in kJ/mol", "methods_and_checks": ["Each cluster is a free molecule, whose name gives the bond that breaks after a dash, or as atoms 1 and 2 of its SMILES, and one step's rate isn't a film's etch rate. The functionals' values are def2-TZVPD single points by PySCF 2.15.1, in SMD water unless another continuum is named, on B3LYP-D4's structures, which a learned potential proposed, and with B3LYP-D4's vibrations. Any CCSD(T) is Psi4 1.11's DLPNO, with MP2's correction to the basis limit and ωB97M-V's solvation. The separate reactants are the cluster alone, and the etchant with its waters, each at 1 mol/L but for water, which is pure.", "Against eight measured equilibria, ωB97M-V's net reactions are 28 kJ/mol (109%) too favourable for the four in which HF replaces a borate's OH, and 6 (47%) off on average for the rest.", {"for": ["HF"], "about": "Against the NBS tables (Wagman et al., J. Phys. Chem. Ref. Data 11, Suppl. 2, 1982), ωB97M-V in SMD hydrates a lone HF 14 kJ/mol (43%) too weakly, and a water 4 kJ/mol (16%) too strongly, which by itself makes the side with HF too high."}], "members": [{"member": "water", "ωB97M-V": 6.2, "PBE0-D3(BJ)": 7.0, "r²SCAN-D4": 5.2, "LC-ωPBE-D3(BJ)": 8.9, "CCSD(T)": 8.4, "ωB97M-V in C-PCM": 6.6}, {"member": "HF", "ωB97M-V": -26.8, "PBE0-D3(BJ)": -24.6, "r²SCAN-D4": -29.7, "LC-ωPBE-D3(BJ)": -23.0, "CCSD(T)": -25.6, "ωB97M-V in C-PCM": -24.1}, {"member": "H₃PO₄", "ωB97M-V": 14.0, "PBE0-D3(BJ)": 14.1, "r²SCAN-D4": 15.2, "LC-ωPBE-D3(BJ)": 12.8, "CCSD(T)": 15.6, "ωB97M-V in C-PCM": 17.2}, {"member": "H₂SO₄", "ωB97M-V": 21.0, "PBE0-D3(BJ)": 22.1, "r²SCAN-D4": 21.6, "LC-ωPBE-D3(BJ)": 21.7, "CCSD(T)": 21.8, "ωB97M-V in C-PCM": 21.3}, {"member": "HCl", "ωB97M-V": 17.8, "PBE0-D3(BJ)": 13.5, "r²SCAN-D4": 16.8, "LC-ωPBE-D3(BJ)": 18.3, "CCSD(T)": 20.2, "ωB97M-V in C-PCM": 24.0}, {"member": "NH₃", "ωB97M-V": 50.1, "PBE0-D3(BJ)": 48.8, "r²SCAN-D4": 51.8, "LC-ωPBE-D3(BJ)": 49.7, "CCSD(T)": 53.1, "ωB97M-V in C-PCM": 56.2}, {"member": "NH₂OH, by its O", "ωB97M-V": 19.2, "PBE0-D3(BJ)": 21.9, "r²SCAN-D4": 18.2, "LC-ωPBE-D3(BJ)": 23.4, "CCSD(T)": 20.8, "ωB97M-V in C-PCM": 23.0}, {"member": "H₂O₂, keeping its O–O bond", "ωB97M-V": 30.9, "PBE0-D3(BJ)": 33.4, "r²SCAN-D4": 28.0, "LC-ωPBE-D3(BJ)": 36.0, "CCSD(T)": 32.2, "ωB97M-V in C-PCM": 30.8}, {"member": "acetic acid", "ωB97M-V": 27.6, "PBE0-D3(BJ)": 30.5, "r²SCAN-D4": 28.1, "LC-ωPBE-D3(BJ)": 30.6, "CCSD(T)": 29.5, "ωB97M-V in C-PCM": 29.0}], "agreement": {"margin": 4.0, "all methods": {"on_each_member's_sign": {"agree": 9, "disagree": 0}, "on_each_pair's_order": {"agree": 29, "disagree": 0, "too_close_to_tell": 7}}, "PBE0-D3(BJ) against ωB97M-V": {"on_each_member's_sign": {"agree": 9, "disagree": 0}, "on_each_pair's_order": {"agree": 31, "disagree": 0, "too_close_to_tell": 5}, "mean_difference": 0.744, "mean_absolute_difference_as_percent_of_the_mean_size": 8.4, "mean_absolute_difference_in_changes_between_members_as_percent_of_their_mean_size": 11.4}, "r²SCAN-D4 against ωB97M-V": {"on_each_member's_sign": {"agree": 9, "disagree": 0}, "on_each_pair's_order": {"agree": 30, "disagree": 0, "too_close_to_tell": 6}, "mean_difference": -0.533, "mean_absolute_difference_as_percent_of_the_mean_size": 6.0, "mean_absolute_difference_in_changes_between_members_as_percent_of_their_mean_size": 8.6}, "LC-ωPBE-D3(BJ) against ωB97M-V": {"on_each_member's_sign": {"agree": 9, "disagree": 0}, "on_each_pair's_order": {"agree": 30, "disagree": 0, "too_close_to_tell": 6}, "mean_difference": 2.04, "mean_absolute_difference_as_percent_of_the_mean_size": 10.1, "mean_absolute_difference_in_changes_between_members_as_percent_of_their_mean_size": 11.6}, "CCSD(T) against ωB97M-V": {"on_each_member's_sign": {"agree": 9, "disagree": 0}, "on_each_pair's_order": {"agree": 31, "disagree": 0, "too_close_to_tell": 5}, "mean_difference": 1.78, "mean_absolute_difference_as_percent_of_the_mean_size": 7.5, "mean_absolute_difference_in_changes_between_members_as_percent_of_their_mean_size": 3.5}, "ωB97M-V in C-PCM against ωB97M-V": {"on_each_member's_sign": {"agree": 9, "disagree": 0}, "on_each_pair's_order": {"agree": 31, "disagree": 0, "too_close_to_tell": 5}, "mean_difference": 2.67, "mean_absolute_difference_as_percent_of_the_mean_size": 11.3, "mean_absolute_difference_in_changes_between_members_as_percent_of_their_mean_size": 12.4}}}]}